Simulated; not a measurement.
{"formula": "C4H8AgFN8", "space_group": "P-1", "property": "Bader charges", "method": {"name": "r²SCAN+rVV10, with Bader's analysis of the density", "program": "our DFT code", "known_error": "In our tests on over 100 crystals, our DFT code's and VASP's mean charges of an element differed by 0.01 e in the median, and by about 0.3 e at most, in perchlorates, where our DFT code's match a calculation with all the electrons."}, "notes": ["Sites are numbered by element in the order of the structure's list, and are given only where an element's atoms differ by 0.05 e or more.", "A Bader charge is not an oxidation state: in a salt it's usually smaller, and in an alloy it also counts how the atoms share the space.", "Our own script averages the atoms' charges, and gives any maximum of the density on a bond between two like atoms of a non-metal or metalloid to those atoms.", "The remaining notes are on the crystal's structure and ground state.", "r²SCAN+rVV10 puts Cu's and Ag's filled d levels too high, so such a compound's gap is typically 0.6 to 1.1 eV too narrow, and can close."], "structure": {"cell": {"a": 6.048, "b": 7.525, "c": 9.582, "alpha": 94.02, "beta": 95.78, "gamma": 98.25}, "sites": [["Ag", "2i", 0.1398, 0.3678, 0.4196], ["C", "2i", 0.1464, 0.8728, 0.3217], ["C", "2i", 0.2977, 0.5191, 0.7519], ["C", "2i", 0.3712, 0.3643, 0.1158], ["C", "2i", 0.395, 0.7827, 0.4872], ["N", "2i", 0.0314, 0.0443, 0.7024], ["N", "2i", 0.1216, 0.5245, 0.6898], ["N", "2i", 0.1612, 0.3916, 0.0753], ["N", "2i", 0.2059, 0.8396, 0.4565], ["N", "2i", 0.2574, 0.8242, 0.2158], ["N", "2i", 0.431, 0.2057, 0.0829], ["N", "2i", 0.4359, 0.2659, 0.4744], ["N", "2i", 0.4891, 0.4958, 0.8119], ["H", "2i", 0.0392, 0.2796, 0.0578], ["H", "2i", 0.0766, 0.0012, 0.7994], ["H", "2i", 0.1012, -0.004, 0.6183], ["H", "2i", 0.1119, 0.4995, 0.1251], ["H", "2i", 0.2143, 0.8566, 0.1154], ["H", "2i", 0.3174, 0.1059, 0.0264], ["H", "2i", 0.3791, 0.7452, 0.2307], ["H", "2i", 0.4049, 0.8157, 0.9047], ["F", "2i", 0.1658, 0.9015, 0.9437]], "relaxed_in": "r²SCAN+rVV10", "starting_structure": "a measured one from the Crystallography Open Database"}, "values": {"mean_charges_e": {"Ag": 0.69, "C": 1.78, "N": -1.38, "H": 0.5, "F": -0.81}, "charges_of_unlike_sites_e": {"C1": 1.81, "C2": 1.78, "C3": 1.79, "C4": 1.75, "N1": -1.35, "N2": -1.43, "N3": -1.3, "N4": -1.41, "N5": -1.35, "N6": -1.36, "N7": -1.4, "N8": -1.43, "H1": 0.52, "H2": 0.53, "H3": 0.48, "H4": 0.45, "H5": 0.52, "H6": 0.51, "H7": 0.48, "H8": 0.52}, "mean_basin_volumes_Å3": {"Ag": 20.7, "C": 5.5, "N": 16.6, "H": 2.5, "F": 15.7}}, "ground_state": {"method": "r²SCAN+rVV10", "program": "our DFT code", "energy_above_hull_meV_per_atom": 123, "magnetic_order": "none"}, "run_times": {"this_property": ["Our DFT code, r²SCAN+rVV10 single point with Bader charges (44 atoms, 90 k-points): 15 s on 16 vCPUs (AMD EPYC)."]}}